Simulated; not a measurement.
{"formula": "AgIBr4", "space_group": "C2/c", "property": "band gap", "method": {"name": "HSE06, without phonons or spin–orbit coupling, but for the values that name the coupling", "program": "dft", "known_error": "In our tests on 80 compounds of Cu or Ag, HSE06 missed the measured gap by 0.35 eV on average, and was usually too narrow."}, "notes": ["HSE06's band edges were sought on its k-mesh, at points where the ground state's bands lie at or near their edges, and where its own levels pointed to a narrower gap. So a place that symmetry doesn't fix is usually taken from those bands, and is only rough.", "The change that spin–orbit coupling makes to the gap is from HSE06 made self-consistent with it.", "Coordinates of k are in the reciprocal axes of the conventional cell."], "values": {"band_gap_eV": 2.42, "gap_type": "indirect", "valence_top_at": "zone-boundary point k = (0.5, 0.5, 0.5)", "conduction_bottom_at": "near k = (0.08, 0, 0.5)", "least_direct_gap_eV": 2.47, "least_direct_gap_at": "near k = (0.42, 0.22, 0.06)", "band_gap_with_spin_orbit_eV": 2.37, "gap_type_with_spin_orbit": "indirect, but nearly direct", "least_direct_gap_with_spin_orbit_eV": 2.4}, "structure": {"cell": {"a": 7.306, "b": 14.763, "c": 7.266, "beta": 88.84}, "sites": [["Ag", "4e", 0, 0.253, 0.25], ["I", "4e", 0, 0.8749, 0.25], ["Br", "8f", 0.1929, 0.125, 0.0639], ["Br", "8f", 0.1827, 0.3757, 0.4501]], "relaxed_in": "r²SCAN+rVV10", "starting_structure": "a calculated one from the Alexandria database"}, "ground_state": {"method": "r²SCAN+rVV10", "program": "dft", "energy_above_hull_meV_per_atom": 20, "band_gap_eV": 1.65, "band_gap_with_spin_orbit_eV": 1.62, "magnetic_order": "none"}, "notes_on_the_results": {"notes": ["The remaining notes are on the crystal's structure and ground state.", "Another structure of this formula, one built by analogy with a form of AgAuCl₄, in space group C2/c too but with its atoms arranged differently, lies 14 meV per atom below the crystal."]}, "run_times": {"this_property": ["HSE06 single point with band energies, 2 runs (12 atoms): 20 s (12 k-points, bands at 3 k-points) and 38 s (32 k-points, bands at 7 k-points) on 16 vCPUs (Intel Xeon).", "HSE06+SOC single point with band energies (12 atoms, 12 k-points, bands at 3 k-points): 80 s on 16 vCPUs (AMD EPYC).", "Together these used 37 vCPU-minutes."]}}